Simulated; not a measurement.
{"formula": "Rb3ScO3", "space_group": "C2/m", "property": "refractive index and optical absorption", "method": {"name": "r²SCAN by independent particles, moved to HSE06's gap, without excitons, local fields, phonons or spin–orbit coupling", "program": "dft", "known_error": "In our tests on 54 crystals with direct gaps over 1.2 eV, it missed the refractive index measured below the gap by 3% on average, while Abbe numbers were about a quarter too high, and absorption near the edge was often only half the measured."}, "notes": ["The remaining notes are on the crystal's structure and ground state.", "The gap in r²SCAN is typically 20 to 30% too narrow, by our tests."], "caution": "The crystal's structure or ground state is in some doubt; see the notes after the results.", "values": {"refractive_index_at_long_wavelengths": 1.7, "electronic_permittivity": 2.89, "refractive_index_at_589_nm": 1.73, "refractive_index_at_589_nm_by_polarisation": {"at 33° from c": 1.7, "along b": 1.74, "at 44° from a": 1.76}, "birefringence_at_long_wavelengths": 0.057, "birefringence_at_589_nm": 0.06, "abbe_number": 34, "onset_of_direct_absorption_at_1_per_μm_eV": 4.52, "onset_above_band_gap_eV": 0.5, "onset_of_direct_absorption_at_10_per_μm_eV": 5.57, "direct_absorption_at_589_nm_per_μm": 0, "efficiency_of_an_ideal_solar_cell_0.5_μm_thick_by_direct_absorption_percent": 0.0}, "structure": {"cell": {"a": 7.516, "b": 11.826, "c": 6.997, "beta": 101.23}, "sites": [["Rb", "4g", 0, 0.1988, 0], ["Rb", "4h", 0, 0.262, 0.5], ["Rb", "4i", 0.3649, 0, 0.1449], ["Sc", "4i", 0.1703, 0, 0.6474], ["O", "4i", 0.0989, 0, 0.3497], ["O", "8j", 0.2054, 0.3651, 0.2336]], "relaxed_in": "r²SCAN", "starting_structure": "a calculated one from the Open Quantum Materials Database"}, "ground_state": {"method": "r²SCAN", "program": "dft", "energy_above_hull_meV_per_atom": 5, "magnetic_order": "none"}, "notes_on_the_results": {"notes": ["Every transition is moved up by 0.89 eV, which makes the least direct gap 4.02 eV, as in HSE06. That is also its band gap.", "The transition across r²SCAN's least direct gap, at Γ, is forbidden or nearly so: its Kane energy 2|p|²/m is under 0.01 eV. No transition at that point up to 3.0 eV higher has a mean Kane energy of 1 eV.", "Direct absorption that is under 1 per μm, but can still matter in a thick piece, begins at the least direct gap of 4.02 eV.", "Some polarisation reaches 1 per μm at 4.42 eV, and at 4.82 eV all of them do, a spread of 0.40 eV. The first polarisation lies at 19° from c and the last at 37° from a, 83° apart.", "Up to 11 eV, the mean ε₂, smoothed by 0.1 eV, has peaks of 3.4 at 8.4 eV and 3.2 at 9.3 eV.", "The onsets share the error of HSE06's gap. In our tests on crystals other than halides to which it gave 4 to 6 eV, HSE06 missed 14 measured band gaps by 0.4 eV on average, nearly always too narrow, and 28 edges of absorption by as much, either way.", "The remaining notes are on the crystal's structure and ground state.", "The crystal lies 5 meV per atom above another structure of this formula, one built by analogy in space group P2_1/c."]}, "run_times": {"this_property": ["HSE06 single point with band energies (14 atoms, 3×3×3 k-mesh, bands at 6 k-points): 14 s on 16 vCPUs (AMD EPYC).", "r²SCAN single point with independent-particle optics (14 atoms, 60 k-points, 30-point k-mesh for the optics, 124 bands, k·p interpolation between the k-points): 38 s on 4 vCPUs (AMD EPYC).", "r²SCAN single point with independent-particle optics (14 atoms, 60 k-points, 1 k-point for the optics, 37 empty bands): 14 s on 4 vCPUs (AMD EPYC).", "Together these used 7.2 vCPU-minutes."]}}